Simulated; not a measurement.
{"material": "RhGa on ZnO(000-1)", "family": "contacts to zinc oxide and gallium oxide", "design": {"semiconductor": "ZnO", "face": "(000-1)", "contact": "RhGa"}, "name": "RhGa on ZnO(000-1)", "semiconductor": "ZnO", "semiconductor_face": "(000-1)", "contact": "RhGa", "contact_structure": "relaxed from COD 1540930", "contact_space_group": "Pm-3m", "spin": "none, so any magnetic order is left out", "terminating_element": null, "segregated_element": null, "method": "Periodic cells of alternating semiconductor and contact, each with two interfaces and its own orientation of the contact, which takes the strain. The learned potential PET-MAD chose each cell's endings and arrangement. Our DFT code then relaxed all but the semiconductor's middle in r²SCAN (PAW, 480 eV). A barrier joins r²SCAN's Fermi level to the bulk's HSE06 band edges through the electrostatic potential in that middle, with spin–orbit coupling in the valence edge. It is the named face's, and the interface energy is the mean of that face's and the opposite one's. The interface energy is against the bulk semiconductor and the strained contact, whose strain energy is the learned potential's, at the chemical potentials given, which are in the middle of any range that is left free, and against the pure element for any added atoms. That with no reservoir has each cell at the potentials that favour it least, of those that the two crystals allow. A relaxation has settled once its forces are under 0.12 eV/Å and the next step promises under 0.03 eV, or once they are under 0.35 eV/Å and two steps have gained under 0.03 eV.", "check_against_measurements": {"summary": "This method failed its comparison with measurements on such contacts. Against published electron barriers of 28 contacts on ZnO and β-Ga₂O₃, it was 0.57 eV off (root mean square), and 0.28 eV too low on average. The difference between two contacts was 0.75 eV off, which is worse than the 0.25 eV of predicting none, as it makes barriers vary with the metal far more than measured ones do. Compounds and interface energies are unchecked. That comparison came before the search was made to favour stoichiometric faces, and a rerun of most of its cases was still worse than predicting none. The calculated gaps of ZnO and β-Ga₂O₃ are only 2.50 and 4.19 eV, against a measured 3.35 (as quoted in Allen's thesis, University of Canterbury, 2008) and 4.88 (as quoted by Mock et al., Physical Review B 96, 245205, 2017), so hole barriers are probably too low. So these values are this method's, and aren't known to be a real contact's.", "properties": {}}, "notes": ["on this polar face the barrier is rough, as the potential's slope in the semiconductor's middle is followed in a straight line to the face", "every interface is clean and at 0 K; the search lets the outer 3 to 4 Å of each crystal mix, which for a reactive metal can take up most or all of the contact, as that may be only 11 Å thick", "the search is short and can miss the lowest arrangement, and the barriers have no image lowering or band bending", "the k-mesh is shifted to leave out the zone's centre, so states at a band's very edge aren't sampled; a negative barrier means that the Fermi level lies in the band, and its size is rough", "VASP supplied the band edges' small steps from the k-mesh to the true extrema, and the spin–orbit shift", "in choosing the cells, any more or less O than a stoichiometric face has was priced at whichever end of the semiconductor's range of chemical potentials favours it least", "the search could add or remove outer atoms, so the element that meets the contact needn't be the one that usually ends this face"], "caution": "Some of these results are doubtful; see the notes after them.", "electron_barrier_eV": 0.06, "hole_barrier_eV": 2.44, "hse06_band_gap_eV": 2.5, "interface_energy_J_per_m2": 1.51, "interface_energy_with_no_reservoir_J_per_m2": 1.87, "values_are": "means over the cells", "cells_without_a_result": 0, "barrier_standard_error_eV": 0.4, "barrier_standard_error_is": "from these cells' scatter", "chemical_potentials_against_the_elements_eV": {"Zn": -1.64, "O": -1.64, "Rh": -0.73, "Ga": -0.73}, "cells": [{"contact_face": "(111)", "contact_strains_percent": [0.9, 0.9], "area_angstrom2": 63.6, "formula": "Ga32O63Rh28Zn63", "electron_barrier_eV": 0.46, "hole_barrier_eV": 2.04, "interface_energy_J_per_m2": 1.54, "rough_electron_barrier_at_the_opposite_face_eV": 0.0, "k_mesh": [4, 4, 1], "largest_force_eV_per_angstrom": 0.081, "relaxation_settled": true, "thickest_mixed_layer_angstrom": 0.0, "contact_atoms": 60, "contact_atoms_over_3.6_angstrom_from_the_semiconductors": 43, "structure_from_the_learned_potential": {"lattice_angstrom": [[6.478, 5.61, 0.0], [-8.097, 2.805, 0.0], [-1.913, -0.474, 37.523]], "species": ["Rh", "Rh", "Rh", "Rh", "Ga", "Ga", "Ga", "Ga", "Rh", "Rh", "Rh", "Rh", "Ga", "Ga", "Ga", "Ga", "Rh", "Zn", "Zn", "O", "Zn", "Zn", "Zn", "Zn", "O", "O", "O", "O", "O", "Zn", "O", "Zn", "Zn", "Zn", "Zn", "Zn", "O", "Zn", "O", "O", "O", "O", "O", "O", "Zn", "Zn", "Zn", "Zn", "Zn", "Zn", "Zn", "Zn", "O", "O", "O", "O", "O", "O", "O", "Zn", "Zn", "Zn", "Zn", "Zn", "Zn", "Zn", "O", "O", "O", "O", "O", "O", "O", "Zn", "Zn", "Zn", "Zn", "Zn", "Zn", "Zn", "O", "O", "O", "O", "O", "O", "O", "Zn", "Zn", "Zn", "Zn", "Zn", "Zn", "Zn", "O", "O", "O", "O", "O", "O", "O", "Zn", "Zn", "Zn", "Zn", "Zn", "Zn", "Zn", "O", "O", "O", "O", "O", "O", "O", "Zn", "Zn", "Zn", "Zn", "Zn", "Zn", "Zn", "O", "O", "O", "O", "O", "O", "O", "Zn", "Zn", "Zn", "Zn", "Zn", "Zn", "Zn", "O", "O", "O", "O", "O", "O", "O", "Ga", "Ga", "Ga", "Ga", "Rh", "Rh", "Rh", "Ga", "Ga", "Ga", "Ga", "Rh", "Rh", "Rh", "Rh", "Ga", "Ga", "Ga", "Ga", "Rh", "Rh", "Rh", "Rh", "Ga", "Ga", "Ga", "Ga", "Rh", "Rh", "Rh", "Rh", "Ga", "Ga", "Ga", "Ga", "Rh", "Rh", "Rh", "Rh", "Ga", "Ga", "Ga", "Ga"], "cartesian_positions_angstrom": [[1.614, 4.618, -15.54], [-2.445, 6.06, -15.574], [-5.698, 3.172, -15.562], [-1.583, 1.796, -15.575], [-3.245, 3.677, -14.783], [0.001, 6.495, -14.496], [0.792, 2.272, -14.504], [4.056, 5.071, -14.492], [-4.94, 5.582, -13.824], [-0.76, 4.181, -13.856], [-1.622, 8.358, -13.739], [2.436, 6.87, -13.808], [-2.397, 6.014, -13.012], [1.601, 4.618, -12.968], [-5.688, 3.238, -12.992], [-1.641, 1.794, -13.002], [-3.246, 3.696, -12.431], [-1.621, 8.418, -11.084], [3.181, 5.687, -10.883], [-1.626, 0.894, -10.182], [1.706, 2.829, -10.866], [-3.269, 5.626, -10.625], [-4.861, 2.79, -10.583], [-0.02, 5.55, -10.775], [-6.522, 3.784, -10.173], [3.248, 3.829, -10.111], [-1.582, 6.575, -10.165], [0.066, 3.705, -10.094], [1.564, 6.524, -10.084], [-1.584, 2.826, -10.624], [-3.231, 3.748, -9.942], [3.236, 3.772, -8.119], [-6.509, 3.76, -8.17], [-1.601, 6.571, -8.162], [1.606, 6.532, -8.092], [0.025, 3.73, -8.099], [-1.595, 2.776, -7.516], [-3.236, 3.745, -7.957], [-4.898, 2.808, -7.519], [-0.018, 5.6, -7.513], [-3.226, 5.65, -7.516], [-0.001, 0.008, -7.531], [1.645, 2.804, -7.511], [3.241, 5.633, -7.507], [-1.617, 0.909, -8.179], [-4.875, 2.806, -5.517], [-3.235, 5.629, -5.517], [-1.609, 2.792, -5.515], [-0.007, 5.61, -5.522], [-0.001, 0.004, -5.541], [1.626, 2.804, -5.522], [3.241, 5.617, -5.52], [-6.486, 3.744, -4.91], [3.238, 3.748, -4.912], [-3.238, 3.743, -4.932], [-1.616, 6.555, -4.911], [-1.616, 0.93, -4.909], [0.003, 3.74, -4.916], [1.616, 6.546, -4.915], [-6.478, 3.74, -2.929], [3.239, 3.74, -2.929], [-3.239, 3.74, -2.929], [-1.619, 6.545, -2.929], [-1.619, 0.935, -2.929], [0.0, 3.74, -2.929], [1.619, 6.545, -2.929], [-4.858, 2.805, -2.296], [-3.239, 5.61, -2.296], [-1.619, 2.805, -2.296], [0.0, 5.61, -2.296], [0.0, 0.0, -2.296], [1.619, 2.805, -2.296], [3.239, 5.61, -2.296], [-4.858, 2.805, -0.316], [-3.239, 5.61, -0.316], [-1.619, 2.805, -0.316], [0.0, 5.61, -0.316], [0.0, 0.0, -0.316], [1.619, 2.805, -0.316], [3.239, 5.61, -0.316], [-6.478, 3.74, 0.316], [3.239, 3.74, 0.316], [-3.239, 3.74, 0.316], [-1.619, 6.545, 0.316], [-1.619, 0.935, 0.316], [0.0, 3.74, 0.316], [1.619, 6.545, 0.316], [-6.478, 3.74, 2.296], [3.239, 3.74, 2.296], [-3.239, 3.74, 2.296], [-1.619, 6.545, 2.296], [-1.619, 0.935, 2.296], [0.0, 3.74, 2.296], [1.619, 6.545, 2.296], [-4.858, 2.805, 2.929], [-3.239, 5.61, 2.929], [-1.619, 2.805, 2.929], [0.0, 5.61, 2.929], [0.0, 0.0, 2.929], [1.619, 2.805, 2.929], [3.239, 5.61, 2.929], [-4.855, 2.793, 4.901], [-3.248, 5.616, 4.899], [-1.614, 2.806, 4.901], [-0.009, 5.598, 4.902], [-0.003, -0.012, 4.901], [1.619, 2.807, 4.903], [3.243, 5.602, 4.896], [-6.479, 3.736, 5.518], [3.234, 3.743, 5.564], [-3.238, 3.745, 5.52], [-1.625, 6.536, 5.553], [-1.62, 0.933, 5.536], [0.002, 3.735, 5.558], [1.619, 6.528, 5.528], [-6.467, 3.726, 7.479], [-1.622, 0.955, 7.5], [-3.238, 3.764, 7.482], [1.619, 6.492, 7.49], [-1.63, 6.506, 7.524], [3.224, 3.753, 7.536], [0.002, 3.73, 7.536], [-4.846, 2.773, 8.059], [-1.641, 2.814, 8.142], [-1.621, 8.404, 8.12], [-0.002, 5.607, 8.174], [1.625, 2.77, 8.161], [-3.268, 5.617, 8.191], [3.264, 5.625, 8.202], [-4.705, 2.644, 9.987], [-1.59, 8.365, 10.041], [-1.676, 2.992, 10.119], [1.529, 2.725, 10.13], [3.3, 5.732, 10.168], [-3.409, 5.543, 10.163], [0.074, 5.543, 10.17], [-0.008, 3.707, 10.715], [-3.327, 3.732, 10.774], [-6.373, 3.584, 10.682], [1.633, 6.496, 10.828], [-1.699, 6.485, 10.713], [-1.472, 1.052, 10.792], [3.104, 3.824, 10.785], [-5.798, 3.202, 12.459], [2.436, 4.261, 12.534], [-0.875, 1.407, 12.559], [-1.735, 6.527, 12.573], [0.584, 6.526, 13.524], [1.269, 2.305, 13.647], [4.552, 5.032, 13.697], [-0.289, 4.182, 14.117], [-3.511, 1.347, 14.18], [-4.309, 5.464, 14.238], [-7.562, 2.73, 14.434], [-5.066, 3.223, 15.108], [-1.902, 5.895, 15.084], [-1.163, 1.87, 15.117], [2.123, 4.624, 15.222], [-2.713, 3.663, 15.894], [1.333, 2.278, 16.083], [0.518, 6.474, 16.004], [4.561, 5.081, 16.109], [-7.586, 2.73, 16.931], [-3.528, 1.363, 16.875], [-4.31, 5.53, 16.874], [-0.317, 4.131, 16.872], [-5.144, 3.207, 17.679], [-1.108, 1.812, 17.708], [-1.904, 5.996, 17.699], [2.131, 4.611, 17.73], [4.55, 5.071, 18.622], [0.524, 6.476, 18.576], [1.336, 2.279, 18.602], [-2.727, 3.669, 18.583], [-7.587, 2.732, 19.454], [-3.528, 1.336, 19.427], [-4.336, 5.545, 19.43], [-0.296, 4.142, 19.43], [2.113, 4.614, 20.294], [-1.905, 5.994, 20.274], [-1.09, 1.813, 20.278], [-5.157, 3.204, 20.254], [4.564, 5.075, 21.191], [0.52, 6.46, 21.189], [1.307, 2.277, 21.195], [-2.712, 3.684, 21.169]]}, "structure_relaxed_in_r2scan": {"lattice_angstrom": [[6.478, 5.61, 0.0], [-8.097, 2.805, 0.0], [-1.92, -0.474, 37.548]], "species": ["Rh", "Rh", "Rh", "Rh", "Ga", "Ga", "Ga", "Ga", "Rh", "Rh", "Rh", "Rh", "Ga", "Ga", "Ga", "Ga", "Rh", "Zn", "Zn", "O", "Zn", "Zn", "Zn", "Zn", "O", "O", "O", "O", "O", "Zn", "O", "Zn", "Zn", "Zn", "Zn", "Zn", "O", "Zn", "O", "O", "O", "O", "O", "O", "Zn", "Zn", "Zn", "Zn", "Zn", "Zn", "Zn", "Zn", "O", "O", "O", "O", "O", "O", "O", "Zn", "Zn", "Zn", "Zn", "Zn", "Zn", "Zn", "O", "O", "O", "O", "O", "O", "O", "Zn", "Zn", "Zn", "Zn", "Zn", "Zn", "Zn", "O", "O", "O", "O", "O", "O", "O", "Zn", "Zn", "Zn", "Zn", "Zn", "Zn", "Zn", "O", "O", "O", "O", "O", "O", "O", "Zn", "Zn", "Zn", "Zn", "Zn", "Zn", "Zn", "O", "O", "O", "O", "O", "O", "O", "Zn", "Zn", "Zn", "Zn", "Zn", "Zn", "Zn", "O", "O", "O", "O", "O", "O", "O", "Zn", "Zn", "Zn", "Zn", "Zn", "Zn", "Zn", "O", "O", "O", "O", "O", "O", "O", "Ga", "Ga", "Ga", "Ga", "Rh", "Rh", "Rh", "Ga", "Ga", "Ga", "Ga", "Rh", "Rh", "Rh", "Rh", "Ga", "Ga", "Ga", "Ga", "Rh", "Rh", "Rh", "Rh", "Ga", "Ga", "Ga", "Ga", "Rh", "Rh", "Rh", "Rh", "Ga", "Ga", "Ga", "Ga", "Rh", "Rh", "Rh", "Rh", "Ga", "Ga", "Ga", "Ga"], "cartesian_positions_angstrom": [[1.613, 4.619, -15.547], [-2.442, 6.052, -15.579], [-5.696, 3.176, -15.571], [-1.585, 1.821, -15.58], [-3.247, 3.681, -14.812], [-0.002, 6.513, -14.496], [0.786, 2.268, -14.507], [4.066, 5.075, -14.503], [-4.95, 5.6, -13.821], [-0.734, 4.203, -13.822], [-1.623, 8.364, -13.777], [2.444, 6.855, -13.805], [-2.415, 6.028, -13.021], [1.607, 4.622, -12.977], [-5.687, 3.231, -13.008], [-1.638, 1.798, -13.009], [-3.248, 3.701, -12.484], [-1.623, 8.411, -11.097], [3.179, 5.692, -10.897], [-1.628, 0.89, -10.189], [1.714, 2.812, -10.861], [-3.27, 5.582, -10.644], [-4.826, 2.8, -10.62], [-0.031, 5.536, -10.809], [-6.52, 3.768, -10.178], [3.253, 3.824, -10.128], [-1.587, 6.564, -10.18], [0.064, 3.691, -10.113], [1.553, 6.523, -10.106], [-1.616, 2.839, -10.645], [-3.228, 3.741, -9.875], [3.239, 3.772, -8.145], [-6.507, 3.753, -8.191], [-1.603, 6.567, -8.19], [1.602, 6.533, -8.124], [0.023, 3.726, -8.127], [-1.586, 2.767, -7.497], [-3.236, 3.742, -7.925], [-4.907, 2.799, -7.498], [-0.02, 5.596, -7.514], [-3.227, 5.66, -7.498], [-0.003, 0.004, -7.527], [1.646, 2.801, -7.512], [3.237, 5.634, -7.51], [-1.617, 0.908, -8.203], [-4.881, 2.802, -5.517], [-3.234, 5.635, -5.518], [-1.603, 2.788, -5.516], [-0.006, 5.608, -5.536], [-0.001, 0.002, -5.553], [1.626, 2.804, -5.536], [3.24, 5.617, -5.534], [-6.489, 3.745, -4.901], [3.236, 3.748, -4.903], [-3.239, 3.742, -4.924], [-1.612, 6.554, -4.902], [-1.617, 0.925, -4.899], [0.006, 3.741, -4.906], [1.615, 6.542, -4.906], [-6.478, 3.74, -2.929], [3.239, 3.74, -2.929], [-3.239, 3.74, -2.929], [-1.619, 6.545, -2.929], [-1.619, 0.935, -2.929], [0.0, 3.74, -2.929], [1.619, 6.545, -2.929], [-4.858, 2.805, -2.296], [-3.239, 5.61, -2.296], [-1.619, 2.805, -2.296], [0.0, 5.61, -2.296], [0.0, 0.0, -2.296], [1.619, 2.805, -2.296], [3.239, 5.61, -2.296], [-4.858, 2.805, -0.316], [-3.239, 5.61, -0.316], [-1.619, 2.805, -0.316], [0.0, 5.61, -0.316], [0.0, 0.0, -0.316], [1.619, 2.805, -0.316], [3.239, 5.61, -0.316], [-6.478, 3.74, 0.316], [3.239, 3.74, 0.316], [-3.239, 3.74, 0.316], [-1.619, 6.545, 0.316], [-1.619, 0.935, 0.316], [0.0, 3.74, 0.316], [1.619, 6.545, 0.316], [-6.478, 3.74, 2.296], [3.239, 3.74, 2.296], [-3.239, 3.74, 2.296], [-1.619, 6.545, 2.296], [-1.619, 0.935, 2.296], [0.0, 3.74, 2.296], [1.619, 6.545, 2.296], [-4.858, 2.805, 2.929], [-3.239, 5.61, 2.929], [-1.619, 2.805, 2.929], [0.0, 5.61, 2.929], [0.0, 0.0, 2.929], [1.619, 2.805, 2.929], [3.239, 5.61, 2.929], [-4.853, 2.791, 4.91], [-3.247, 5.62, 4.904], [-1.608, 2.808, 4.909], [-0.004, 5.598, 4.911], [-0.001, -0.01, 4.905], [1.62, 2.809, 4.912], [3.246, 5.603, 4.904], [-6.478, 3.734, 5.503], [3.236, 3.743, 5.551], [-3.234, 3.747, 5.498], [-1.622, 6.538, 5.536], [-1.615, 0.934, 5.523], [0.005, 3.736, 5.551], [1.624, 6.526, 5.517], [-6.466, 3.722, 7.474], [-1.612, 0.958, 7.497], [-3.228, 3.768, 7.468], [1.634, 6.491, 7.496], [-1.621, 6.513, 7.517], [3.225, 3.754, 7.539], [0.007, 3.738, 7.55], [-4.837, 2.779, 8.014], [-1.64, 2.816, 8.113], [-1.618, 8.404, 8.116], [0.003, 5.617, 8.143], [1.628, 2.766, 8.13], [-3.257, 5.619, 8.158], [3.282, 5.622, 8.177], [-4.691, 2.662, 9.953], [-1.582, 8.361, 10.048], [-1.675, 2.994, 10.109], [1.521, 2.706, 10.115], [3.329, 5.73, 10.164], [-3.378, 5.544, 10.137], [0.096, 5.562, 10.167], [-0.001, 3.72, 10.632], [-3.32, 3.743, 10.758], [-6.352, 3.577, 10.646], [1.665, 6.513, 10.727], [-1.682, 6.48, 10.722], [-1.454, 1.07, 10.777], [3.121, 3.803, 10.701], [-5.827, 3.234, 12.453], [2.575, 4.107, 12.492], [-0.895, 1.381, 12.579], [-1.772, 6.527, 12.594], [0.523, 6.57, 13.583], [1.252, 2.333, 13.636], [4.532, 5.019, 13.716], [-0.296, 4.201, 14.154], [-3.541, 1.325, 14.2], [-4.312, 5.455, 14.322], [-7.57, 2.738, 14.446], [-5.09, 3.23, 15.169], [-1.912, 5.929, 15.165], [-1.153, 1.837, 15.167], [2.112, 4.624, 15.26], [-2.71, 3.654, 15.877], [1.323, 2.287, 16.088], [0.516, 6.472, 16.044], [4.542, 5.087, 16.139], [-7.601, 2.737, 16.948], [-3.534, 1.363, 16.899], [-4.324, 5.542, 16.907], [-0.326, 4.124, 16.901], [-5.148, 3.212, 17.699], [-1.123, 1.82, 17.737], [-1.914, 5.991, 17.732], [2.116, 4.613, 17.748], [4.546, 5.075, 18.652], [0.515, 6.474, 18.602], [1.331, 2.278, 18.621], [-2.739, 3.672, 18.608], [-7.592, 2.736, 19.468], [-3.534, 1.343, 19.447], [-4.344, 5.545, 19.454], [-0.308, 4.142, 19.45], [2.106, 4.619, 20.307], [-1.913, 5.998, 20.299], [-1.095, 1.815, 20.302], [-5.169, 3.205, 20.268], [4.549, 5.08, 21.216], [0.515, 6.46, 21.218], [1.301, 2.282, 21.218], [-2.713, 3.69, 21.201]]}}, {"contact_face": "(100)", "contact_strains_percent": [-5.6, -6.6], "area_angstrom2": 63.6, "formula": "Ga36O63Rh32Zn63", "electron_barrier_eV": -0.35, "hole_barrier_eV": 2.85, "interface_energy_J_per_m2": 1.48, "rough_electron_barrier_at_the_opposite_face_eV": -0.34, "k_mesh": [6, 2, 1], "largest_force_eV_per_angstrom": 0.073, "relaxation_settled": true, "thickest_mixed_layer_angstrom": 0.2, "contact_atoms": 68, "contact_atoms_over_3.6_angstrom_from_the_semiconductors": 46, "structure_from_the_learned_potential": {"lattice_angstrom": [[4.858, 2.805, 0.0], [-8.097, 8.415, 0.0], [-2.557, -0.914, 37.915]], "species": ["Ga", "Ga", "Ga", "Ga", "Ga", "Ga", "Ga", "Ga", "Rh", "Rh", "Rh", "Rh", "Rh", "Rh", "Rh", "Rh", "Ga", "Ga", "Ga", "Ga", "Zn", "Ga", "Zn", "Zn", "O", "O", "O", "O", "O", "O", "O", "Zn", "Zn", "Zn", "Zn", "Zn", "Zn", "Zn", "O", "Zn", "O", "O", "O", "O", "O", "O", "Zn", "Zn", "Zn", "Zn", "Zn", "Zn", "Zn", "Zn", "Zn", "Zn", "O", "O", "O", "O", "O", "O", "O", "Zn", "Zn", "Zn", "Zn", "Zn", "Zn", "Zn", "O", "O", "O", "O", "O", "O", "O", "Zn", "Zn", "Zn", "Zn", "Zn", "Zn", "Zn", "O", "O", "O", "O", "O", "O", "O", "Zn", "Zn", "Zn", "Zn", "Zn", "Zn", "Zn", "O", "O", "O", "O", "O", "O", "O", "Zn", "Zn", "Zn", "Zn", "Zn", "Zn", "Zn", "O", "O", "O", "O", "O", "O", "O", "Zn", "Zn", "Zn", "Zn", "Zn", "Zn", "Zn", "O", "O", "O", "O", "O", "O", "O", "Zn", "Zn", "Zn", "Zn", "Zn", "Zn", "Zn", "O", "O", "O", "O", "O", "O", "O", "Ga", "Ga", "Ga", "Ga", "Ga", "Ga", "Ga", "Rh", "Rh", "Rh", "Rh", "Rh", "Rh", "Rh", "Rh", "Ga", "Ga", "Ga", "Ga", "Ga", "Ga", "Ga", "Ga", "Rh", "Rh", "Rh", "Rh", "Rh", "Rh", "Rh", "Rh", "Ga", "Ga", "Ga", "Ga", "Ga", "Ga", "Ga", "Ga", "Rh", "Rh", "Rh", "Rh", "Rh", "Rh", "Rh", "Rh"], "cartesian_positions_angstrom": [[-6.408, 8.874, -15.547], [0.266, 2.85, -15.385], [-3.98, 10.294, -15.508], [-2.509, 7.708, -15.461], [2.762, 4.312, -15.382], [-3.498, 3.927, -15.36], [-1.147, 5.268, -15.334], [-4.912, 6.317, -15.446], [-4.456, 8.303, -13.999], [2.223, 2.352, -13.927], [-6.911, 6.938, -14.067], [0.811, 4.769, -13.69], [-1.599, 3.35, -13.605], [-0.171, 0.897, -13.656], [-2.98, 5.777, -13.414], [-0.573, 7.178, -13.814], [-5.133, 6.464, -12.454], [-2.601, 7.988, -12.461], [2.786, 4.004, -12.204], [-3.549, 3.771, -12.121], [-6.193, 8.931, -12.297], [0.373, 2.849, -12.129], [-0.913, 5.33, -11.749], [4.797, 2.707, -10.887], [-3.182, 9.431, -9.891], [-0.045, 3.712, -10.422], [3.193, 3.752, -10.281], [-4.786, 6.588, -9.746], [-3.321, 3.916, -10.177], [-6.499, 9.204, -10.206], [-1.496, 6.476, -10.005], [-1.728, 2.865, -10.068], [-4.747, 8.443, -10.29], [-1.508, 8.407, -10.294], [-3.218, 5.888, -10.647], [0.136, 3.794, -8.387], [1.576, 0.958, -8.22], [3.229, 3.658, -8.195], [-1.603, 2.83, -7.795], [-1.576, 6.473, -8.042], [-4.903, 8.498, -7.456], [-1.618, 8.364, -7.444], [-3.199, 5.594, -7.406], [1.608, 2.81, -7.586], [4.849, 2.877, -7.488], [0.047, 5.533, -7.509], [-3.345, 3.81, -8.111], [-3.216, 9.393, -7.896], [-4.833, 6.578, -7.772], [-4.882, 8.46, -5.456], [-3.208, 5.583, -5.42], [-1.622, 8.397, -5.44], [-1.608, 2.804, -5.664], [0.026, 5.564, -5.511], [-0.014, 0.05, -5.489], [1.604, 2.821, -5.574], [1.602, 0.976, -4.907], [-4.844, 6.562, -4.926], [-3.233, 9.383, -4.92], [-3.21, 3.696, -4.94], [-1.578, 6.525, -4.904], [3.205, 3.774, -4.958], [-0.028, 3.701, -4.945], [1.619, 0.935, -2.929], [-4.858, 6.545, -2.929], [-3.239, 9.35, -2.929], [-3.239, 3.74, -2.929], [-1.619, 6.545, -2.929], [3.239, 3.74, -2.929], [0.0, 3.74, -2.929], [-4.858, 8.415, -2.296], [-3.239, 5.61, -2.296], [-1.619, 8.415, -2.296], [-1.619, 2.805, -2.296], [0.0, 5.61, -2.296], [0.0, 0.0, -2.296], [1.619, 2.805, -2.296], [-4.858, 8.415, -0.316], [-3.239, 5.61, -0.316], [-1.619, 8.415, -0.316], [-1.619, 2.805, -0.316], [0.0, 5.61, -0.316], [0.0, 0.0, -0.316], [1.619, 2.805, -0.316], [1.619, 0.935, 0.316], [-4.858, 6.545, 0.316], [-3.239, 9.35, 0.316], [-3.239, 3.74, 0.316], [-1.619, 6.545, 0.316], [3.239, 3.74, 0.316], [0.0, 3.74, 0.316], [1.619, 0.935, 2.296], [-4.858, 6.545, 2.296], [-3.239, 9.35, 2.296], [-3.239, 3.74, 2.296], [-1.619, 6.545, 2.296], [3.239, 3.74, 2.296], [0.0, 3.74, 2.296], [-4.858, 8.415, 2.929], [-3.239, 5.61, 2.929], [-1.619, 8.415, 2.929], [-1.619, 2.805, 2.929], [0.0, 5.61, 2.929], [0.0, 0.0, 2.929], [1.619, 2.805, 2.929], [-4.862, 8.425, 4.894], [-3.244, 5.61, 4.884], [-1.631, 8.418, 4.888], [-1.619, 2.788, 4.888], [0.0, 5.6, 4.884], [-0.003, -0.005, 4.889], [1.629, 2.792, 4.894], [1.608, 0.926, 5.576], [-4.865, 6.55, 5.535], [-3.242, 9.354, 5.579], [-3.237, 3.738, 5.531], [-1.618, 6.544, 5.531], [3.243, 3.731, 5.578], [0.003, 3.728, 5.535], [-4.875, 6.56, 7.478], [-1.604, 6.534, 7.473], [-3.235, 3.748, 7.473], [0.01, 3.709, 7.478], [-6.524, 9.317, 7.529], [-3.24, 9.362, 7.534], [3.254, 3.723, 7.533], [0.017, 5.585, 8.125], [-3.246, 5.629, 8.125], [-4.87, 8.421, 8.174], [1.624, 2.782, 8.173], [-1.612, 8.396, 8.164], [-1.627, 2.812, 8.164], [-3.26, 11.202, 8.31], [0.084, 5.51, 10.053], [-3.274, 5.715, 10.053], [-4.868, 8.465, 10.106], [1.669, 2.753, 10.106], [-1.558, 8.318, 10.099], [-1.663, 2.889, 10.098], [-3.298, 11.174, 10.295], [-3.316, 3.856, 10.753], [-1.548, 6.404, 10.754], [-4.909, 6.604, 10.798], [0.036, 3.649, 10.797], [-3.178, 9.212, 10.857], [3.159, 3.844, 10.855], [-6.494, 9.327, 10.872], [-1.319, 5.918, 12.633], [-3.618, 4.294, 12.633], [-2.884, 8.62, 12.711], [2.796, 4.393, 12.711], [0.174, 3.333, 12.715], [-5.111, 6.88, 12.718], [-6.496, 9.324, 12.821], [-3.178, 6.354, 14.144], [0.686, 5.271, 14.142], [-1.748, 3.872, 14.148], [-0.748, 7.748, 14.149], [-7.001, 7.404, 14.366], [-0.313, 1.429, 14.363], [-4.606, 8.788, 14.382], [2.083, 2.812, 14.378], [-1.241, 5.809, 15.833], [-3.685, 4.42, 15.833], [-4.076, 10.722, 15.936], [-2.648, 8.244, 15.912], [2.587, 4.78, 15.9], [-5.084, 6.844, 15.925], [0.162, 3.374, 15.914], [-6.512, 9.315, 16.017], [-4.573, 8.778, 17.588], [2.088, 2.851, 17.575], [0.668, 5.304, 17.513], [-0.731, 7.722, 17.518], [-7.01, 7.373, 17.592], [-0.35, 1.448, 17.586], [-1.764, 3.9, 17.485], [-3.156, 6.318, 17.515], [-5.064, 6.826, 19.189], [-6.514, 9.322, 19.197], [0.133, 3.406, 19.183], [-1.248, 5.789, 19.194], [-2.644, 8.223, 19.196], [-4.079, 10.728, 19.194], [2.579, 4.82, 19.188], [-3.654, 4.401, 19.197], [-4.584, 8.788, 20.777], [2.075, 2.87, 20.779], [0.672, 5.296, 20.864], [-0.724, 7.712, 20.831], [-7.0, 7.369, 20.803], [-0.35, 1.464, 20.794], [-1.755, 3.89, 20.936], [-3.156, 6.311, 20.86]]}, "structure_relaxed_in_r2scan": {"lattice_angstrom": [[4.858, 2.805, 0.0], [-8.097, 8.415, 0.0], [-2.574, -0.921, 38.006]], "species": ["Ga", "Ga", "Ga", "Ga", "Ga", "Ga", "Ga", "Ga", "Rh", "Rh", "Rh", "Rh", "Rh", "Rh", "Rh", "Rh", "Ga", "Ga", "Ga", "Ga", "Zn", "Ga", "Zn", "Zn", "O", "O", "O", "O", "O", "O", "O", "Zn", "Zn", "Zn", "Zn", "Zn", "Zn", "Zn", "O", "Zn", "O", "O", "O", "O", "O", "O", "Zn", "Zn", "Zn", "Zn", "Zn", "Zn", "Zn", "Zn", "Zn", "Zn", "O", "O", "O", "O", "O", "O", "O", "Zn", "Zn", "Zn", "Zn", "Zn", "Zn", "Zn", "O", "O", "O", "O", "O", "O", "O", "Zn", "Zn", "Zn", "Zn", "Zn", "Zn", "Zn", "O", "O", "O", "O", "O", "O", "O", "Zn", "Zn", "Zn", "Zn", "Zn", "Zn", "Zn", "O", "O", "O", "O", "O", "O", "O", "Zn", "Zn", "Zn", "Zn", "Zn", "Zn", "Zn", "O", "O", "O", "O", "O", "O", "O", "Zn", "Zn", "Zn", "Zn", "Zn", "Zn", "Zn", "O", "O", "O", "O", "O", "O", "O", "Zn", "Zn", "Zn", "Zn", "Zn", "Zn", "Zn", "O", "O", "O", "O", "O", "O", "O", "Ga", "Ga", "Ga", "Ga", "Ga", "Ga", "Ga", "Rh", "Rh", "Rh", "Rh", "Rh", "Rh", "Rh", "Rh", "Ga", "Ga", "Ga", "Ga", "Ga", "Ga", "Ga", "Ga", "Rh", "Rh", "Rh", "Rh", "Rh", "Rh", "Rh", "Rh", "Ga", "Ga", "Ga", "Ga", "Ga", "Ga", "Ga", "Ga", "Rh", "Rh", "Rh", "Rh", "Rh", "Rh", "Rh", "Rh"], "cartesian_positions_angstrom": [[-6.394, 8.888, -15.605], [0.267, 2.846, -15.408], [-3.968, 10.308, -15.551], [-2.49, 7.698, -15.522], [2.775, 4.318, -15.41], [-3.475, 3.943, -15.394], [-1.154, 5.271, -15.338], [-4.874, 6.321, -15.513], [-4.434, 8.316, -14.061], [2.23, 2.349, -13.962], [-6.873, 6.941, -14.16], [0.807, 4.769, -13.684], [-1.599, 3.337, -13.606], [-0.152, 0.876, -13.634], [-2.964, 5.799, -13.376], [-0.55, 7.197, -13.876], [-5.133, 6.487, -12.477], [-2.579, 8.041, -12.496], [2.781, 3.989, -12.223], [-3.555, 3.779, -12.13], [-6.165, 8.927, -12.322], [0.377, 2.844, -12.144], [-0.921, 5.329, -11.761], [4.788, 2.694, -10.919], [-3.214, 9.428, -9.888], [-0.048, 3.715, -10.43], [3.185, 3.744, -10.282], [-4.785, 6.557, -9.71], [-3.313, 3.904, -10.174], [-6.515, 9.181, -10.193], [-1.506, 6.474, -10.004], [-1.718, 2.858, -10.057], [-4.763, 8.404, -10.298], [-1.518, 8.417, -10.304], [-3.228, 5.892, -10.658], [0.15, 3.803, -8.412], [1.566, 0.957, -8.234], [3.226, 3.644, -8.224], [-1.605, 2.831, -7.807], [-1.582, 6.467, -8.055], [-4.913, 8.497, -7.441], [-1.631, 8.358, -7.43], [-3.2, 5.587, -7.391], [1.603, 2.809, -7.581], [4.841, 2.878, -7.478], [0.045, 5.53, -7.502], [-3.362, 3.817, -8.14], [-3.225, 9.393, -7.911], [-4.84, 6.572, -7.762], [-4.886, 8.464, -5.458], [-3.206, 5.578, -5.419], [-1.627, 8.394, -5.443], [-1.609, 2.804, -5.69], [0.028, 5.56, -5.517], [-0.018, 0.054, -5.494], [1.601, 2.823, -5.582], [1.598, 0.978, -4.895], [-4.846, 6.56, -4.916], [-3.235, 9.383, -4.908], [-3.207, 3.69, -4.928], [-1.576, 6.524, -4.892], [3.2, 3.778, -4.948], [-0.033, 3.698, -4.934], [1.619, 0.935, -2.929], [-4.858, 6.545, -2.929], [-3.239, 9.35, -2.929], [-3.239, 3.74, -2.929], [-1.619, 6.545, -2.929], [3.239, 3.74, -2.929], [0.0, 3.74, -2.929], [-4.858, 8.415, -2.296], [-3.239, 5.61, -2.296], [-1.619, 8.415, -2.296], [-1.619, 2.805, -2.296], [0.0, 5.61, -2.296], [0.0, 0.0, -2.296], [1.619, 2.805, -2.296], [-4.858, 8.415, -0.316], [-3.239, 5.61, -0.316], [-1.619, 8.415, -0.316], [-1.619, 2.805, -0.316], [0.0, 5.61, -0.316], [0.0, 0.0, -0.316], [1.619, 2.805, -0.316], [1.619, 0.935, 0.316], [-4.858, 6.545, 0.316], [-3.239, 9.35, 0.316], [-3.239, 3.74, 0.316], [-1.619, 6.545, 0.316], [3.239, 3.74, 0.316], [0.0, 3.74, 0.316], [1.619, 0.935, 2.296], [-4.858, 6.545, 2.296], [-3.239, 9.35, 2.296], [-3.239, 3.74, 2.296], [-1.619, 6.545, 2.296], [3.239, 3.74, 2.296], [0.0, 3.74, 2.296], [-4.858, 8.415, 2.929], [-3.239, 5.61, 2.929], [-1.619, 8.415, 2.929], [-1.619, 2.805, 2.929], [0.0, 5.61, 2.929], [0.0, 0.0, 2.929], [1.619, 2.805, 2.929], [-4.861, 8.426, 4.901], [-3.244, 5.611, 4.89], [-1.631, 8.419, 4.894], [-1.62, 2.788, 4.894], [0.001, 5.6, 4.889], [-0.004, -0.005, 4.895], [1.63, 2.792, 4.9], [1.607, 0.925, 5.568], [-4.865, 6.55, 5.527], [-3.242, 9.354, 5.574], [-3.237, 3.738, 5.524], [-1.617, 6.543, 5.524], [3.243, 3.731, 5.574], [0.003, 3.727, 5.526], [-4.877, 6.562, 7.477], [-1.604, 6.532, 7.474], [-3.236, 3.751, 7.474], [0.011, 3.707, 7.476], [-6.525, 9.317, 7.53], [-3.239, 9.365, 7.539], [3.257, 3.724, 7.539], [0.018, 5.582, 8.12], [-3.249, 5.631, 8.121], [-4.87, 8.422, 8.165], [1.624, 2.782, 8.166], [-1.611, 8.393, 8.161], [-1.628, 2.816, 8.161], [-3.258, 11.202, 8.314], [0.085, 5.51, 10.048], [-3.276, 5.719, 10.05], [-4.87, 8.467, 10.098], [1.666, 2.755, 10.099], [-1.558, 8.318, 10.095], [-1.661, 2.896, 10.096], [-3.293, 11.18, 10.307], [-3.32, 3.86, 10.745], [-1.546, 6.398, 10.745], [-4.913, 6.61, 10.787], [0.039, 3.65, 10.793], [-3.179, 9.213, 10.848], [3.157, 3.849, 10.846], [-6.488, 9.333, 10.872], [-1.323, 5.929, 12.636], [-3.617, 4.29, 12.636], [-2.894, 8.645, 12.714], [2.817, 4.376, 12.713], [0.175, 3.344, 12.723], [-5.106, 6.876, 12.717], [-6.488, 9.33, 12.824], [-3.181, 6.35, 14.134], [0.677, 5.278, 14.145], [-1.752, 3.871, 14.14], [-0.755, 7.752, 14.141], [-6.994, 7.408, 14.372], [-0.306, 1.438, 14.369], [-4.609, 8.782, 14.388], [2.077, 2.818, 14.379], [-1.248, 5.809, 15.838], [-3.689, 4.429, 15.838], [-4.076, 10.722, 15.928], [-2.645, 8.233, 15.919], [2.583, 4.79, 15.902], [-5.08, 6.84, 15.94], [0.158, 3.38, 15.923], [-6.511, 9.315, 16.036], [-4.571, 8.779, 17.604], [2.088, 2.859, 17.579], [0.668, 5.304, 17.507], [-0.734, 7.721, 17.521], [-7.013, 7.37, 17.606], [-0.354, 1.452, 17.591], [-1.762, 3.899, 17.497], [-3.158, 6.316, 17.534], [-5.062, 6.818, 19.211], [-6.52, 9.33, 19.215], [0.126, 3.416, 19.216], [-1.24, 5.776, 19.221], [-2.635, 8.21, 19.22], [-4.083, 10.736, 19.21], [2.572, 4.829, 19.222], [-3.652, 4.392, 19.225], [-4.586, 8.792, 20.788], [2.068, 2.87, 20.811], [0.673, 5.291, 20.918], [-0.716, 7.707, 20.845], [-6.998, 7.368, 20.817], [-0.35, 1.461, 20.824], [-1.758, 3.882, 21.037], [-3.152, 6.309, 20.892]]}}], "notes_on_the_results": {"notes": ["at electron barriers under 0.37 eV the Fermi level is inside r²SCAN's own conduction band, whose electrons may hold the barrier up", "the search could add or remove atoms at the chemical potentials given, as if from a reservoir, and the interface energy includes what that gained; had the two crystals been their only source, with pure elements left over, the same cells would give 1.87 J/m², or less if those elements reacted in turn"]}, "run_times": ["structure search with the learned potential PET-MAD, 4 runs (106 to 194 atoms): 542 to 869 s each on 16 vCPUs (AMD EPYC).", "r²SCAN relaxation in our DFT code, 2 runs (186 to 194 atoms): 167 to 830 s each on 16 vCPUs (AMD EPYC, Intel Xeon).", "r²SCAN single point in our DFT code (186 atoms): 907 s on 16 vCPUs (AMD EPYC).", "r²SCAN single point in our DFT code (194 atoms): 663 s on 16 vCPUs (Intel Xeon)."]}